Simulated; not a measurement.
{"formula": "PtAu5Zn8", "space_group": "I-4", "property": "orbital make-up of the electronic states", "method": {"name": "r²SCAN, with Löwdin's projections of the states", "program": "our DFT code", "known_error": "In our tests on 61 crystals, our DFT code and VASP agreed within 0.05 eV on a centre and 1 point on a share nine times in ten, but another choice of orbitals often changes a share by 10 to 60% of itself, and typically moves a centre by 0.1 eV, or by 0.3 for an early metal's d and 0.7 for a metal's p."}, "notes": ["Our DFT code projects the states on free atoms' orbitals, made orthogonal by Löwdin's method, and our own script averages over energy, so counts and shares are approximate.", "A shell's centre is the mean energy of the middle 80% of its filled states, over all its element's atoms, and its marks are the means around their 10% and 90% points. Its count includes its share of the bonds, so a formally empty shell has one too.", "In our tests against measurement (in arXiv:1505.05245 and arXiv:2007.11150), r²SCAN put the d states of Zn and Cd 1.6 to 3.2 eV too high.", "Energies are from the Fermi level, and states are counted down to −12 eV, or −17 for Zn 3d. A shell may have gaps between its marks, so its centre is a mean and needn't be a level. Weight in a distant band can pull a mark far out, and the centre too.", "Densities of states are of both spins, and are converged to about 5%, except beside narrow peaks and in dips. Those at the Fermi level are averaged over about 0.1 eV, so beside a steep edge they take in its tail.", "These states are calculated without spin–orbit coupling, which would split Au 5d and Pt 5d."], "caution": "Some of these results are doubtful; see the notes after them.", "values": {"filled_shells": {"Pt 5d": {"electrons_per_atom": 9.4, "centre_eV": -3.42, "lower_mark_eV": -6.0, "upper_mark_eV": -2.1}, "Au 5d": {"electrons_per_atom": 9.8, "centre_eV": -4.99, "lower_mark_eV": -7.0, "upper_mark_eV": -3.7}, "Zn 3d": {"electrons_per_atom": 10.0, "centre_eV": -7.67, "lower_mark_eV": -8.1, "upper_mark_eV": -6.8}}, "states_at_the_fermi_level_per_eV_per_atom": 0.29, "mean_states_per_eV_per_atom_in_ranges_from_the_fermi_level": {"−1.5 to 0 eV": 0.27, "−0.3 to 0 eV": 0.3, "0 to 0.3 eV": 0.26, "0 to 1.5 eV": 0.28}, "shares_at_the_fermi_level_percent": {"Au 5d": 7, "Pt 5d": 4, "Zn 3d": 1, "the rest": 87}, "states_at_the_fermi_level_per_eV_per_atom_of_its_element": {"Pt 5d": 0.18, "Au 5d": 0.056, "Zn 3d": 0.007}}, "structure": {"cell": {"a": 7.446, "c": 8.198}, "sites": [["Pt", "2a", 0, 0, 0], ["Au", "2c", 0, 0.5, 0.25], ["Au", "8g", 0.1203, 0.2221, 0.5877], ["Zn", "8g", 0.0711, 0.3274, 0.9205], ["Zn", "8g", 0.0958, 0.1678, 0.2572]], "relaxed_in": "r²SCAN", "starting_structure": "a calculated one from the Alexandria database"}, "ground_state": {"method": "r²SCAN", "program": "our DFT code", "energy_above_hull_meV_per_atom": 82, "magnetic_order": "none"}, "notes_on_the_results": {"notes": ["Within 1.5 eV of the Fermi level the density of states, per eV and atom and averaged over about 0.1 eV, is highest (0.31) at +0.95 eV. Within 1.5 eV of the Fermi level it is lowest (0.24) at −0.85 eV.", "The rest of the states lies in shells that aren't named, such as most elements' outer s, or in no orbital, as between the atoms. At the Fermi level it is so large that the named shells are a poor description. Most metals' empty p shells aren't projected on, so their neighbours' counts and shares take in part of that weight."]}, "run_times": {"this_property": ["Our DFT code, r²SCAN single point with density of states (14 atoms, 7×7×7 k-mesh, 13×13×13 k-mesh for the density of states): 1.8 min on 16 vCPUs (Intel Xeon)."]}}